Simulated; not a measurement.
{"formula": "Tl2NpSnS4", "space_group": "P2/m", "property": "Mössbauer parameters", "of": {"nucleus": "237Np"}, "method": {"name": "r²SCAN+rVV10", "program": "dft", "known_error": "In our tests its isomer shifts missed 6 measured ones by 6 mm/s on average, of a range of 92."}, "notes": ["The parameters are for atoms at rest. They are calculated with harder PAW data than usual. Velocities are for the γ ray of 59.54 keV. The coupling is eQVzz, for the ground level's tabulated quadrupole moment Q of +3886 mb (Stone, IAEA, INDC(NDS)-0833, 2021).", "The isomer shift is against NpAl₂, from the density at the nucleus by a straight line that is fitted to the measured shifts of 6 sites. So few sites, of which only one is in a metal, make the known error itself unsure. The one of Np(VI) was missed by 16 mm/s when it was left out of the fit. We haven't compared this nucleus's calculated couplings with measured ones.", "Spin–orbit coupling is left out, which can move the gradients at and beside Tl, Np and Sn. In our tests it moved some heavy elements' by next to nothing, and Bi's in Bi₂Se₃ by over half.", "The gradients are those of the magnetic state, whose order, uneven filling of the orbitals or slight distortion can give a site a gradient or an asymmetry that the structure's symmetry forbids.", "The remaining notes are on the crystal's structure and ground state.", "A partly filled 5f shell has several states in r²SCAN, and a calculation can end in one that is up to 0.1 eV per atom above the lowest, with another gap and another ranking of the magnetic orders.", "The ground state's moments on neptunium are the spins alone, without the orbital moments that spin–orbit coupling brings. The real moments on neptunium, and their order, may be quite different, or they may vanish.", "r²SCAN puts the filled 5f levels of neptunium too high and the empty ones too low, so the real gap may be much wider than r²SCAN's.", "r²SCAN+rVV10 can choose the wrong magnetic order, or give one to a crystal that really has none."], "values": {"sites": {"Np": {"isomer_shift_mm_per_s": -1, "quadrupole_coupling_mm_per_s": null}}}, "structure": {"cell": {"a": 7.178, "b": 4.073, "c": 7.619, "beta": 107.32}, "sites": [["Tl", "1a", 0, 0, 0], ["Tl", "1e", 0.5, 0.5, 0], ["Np", "1f", 0, 0.5, 0.5], ["Sn", "1g", 0.5, 0, 0.5], ["S", "2m", 0.2213, 0, 0.7001], ["S", "2n", 0.2454, 0.5, 0.298]], "relaxed_in": "r²SCAN+rVV10", "starting_structure": "a calculated one from the Alexandria database"}, "ground_state": {"method": "r²SCAN+rVV10", "program": "dft", "energy_above_hull_meV_per_atom": 36, "magnetic_order": "antiferromagnetic"}, "notes_on_the_results": {"notes": ["At Np the calculation gives a quadrupole coupling eQVzz of +26.84 mm/s, from Vzz = +13.7 at 66° to its shortest bond (to S) and η = 0.43, with Vzz in 10²¹ V/m².", "No quadrupole coupling is given as a value, since the f shell may be partly filled, and this calculation can't be relied on for which of its orbitals are filled.", "No hyperfine field is given, since at Np it usually comes mostly from the 5f electrons' orbital moment, which needs spin–orbit coupling."]}, "run_times": {"this_property": ["r²SCAN+rVV10 single point with electric field gradients (16 atoms, 100 k-points, spin-polarised, 800 eV cutoff): 3.9 min on 16 vCPUs (Intel Xeon)."]}}